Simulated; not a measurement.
{"step": "SiH4* → SiH3* + H*", "covered_by": "Co*, 6 in the cell, or 5.4 a nm²", "face": "CoSi₂(111)", "about": "Part of a network of reactions for the thermal atomic layer deposition of CoSi2 on itself. The slab was cut from the crystal at rev-vdW-DF2's lattice (a = 5.349 Å), and is 10.7 Å thick, with its lowest 50% of atoms held and Si outermost. In rev-vdW-DF2 it had the lowest surface energy of 18 endings of 9 low-index faces that aren't polar, each in its smallest cell, at chemical potentials midway between those of the film's equilibria with its two neighbouring solids. In rev-vdW-DF2's tests of this slab with Cl, CO and an adatom, a finer k-mesh than the energies' moved an energy of adsorption by up to 0.02 eV (1.6%), a wider cell (where the site was the same) by 0.01 eV (1.2%), and more held layers by 0.09 eV (7.5%), where the percentages are of those energies' mean size.", "method": "Plane-wave PAW DFT in our DFT code. rev-vdW-DF2 made the structures and vibrations, from starts that learned potentials proposed, and r²SCAN+rVV10, optB88-vdW and RPBE are single points on those structures. optB88-vdW is close kin to rev-vdW-DF2, so their agreement shows little. RPBE has no dispersion, so it binds large fragments too weakly, to the slab and to each other. A star marks what is adsorbed. Energies are electronic, with no zero-point energy unless they say so. PET-MAD ran with D3 dispersion. The slab is Co36Si72, with its lowest 54 atoms held, in a cell of 1.12 nm² by 27.5 Å, with a dipole correction. Its k-mesh is 2×2 shifted for structures and 3×3 shifted for energies, which are extrapolated from a Gaussian smearing of 0.2 eV. Each energy had a search for lower electronic states. rev-vdW-DF2's also tested for a magnet, and the other methods have spin only where it found one. But r²SCAN+rVV10, which favours magnets, was tried with spin on this layer in any case. In a bond or a structure the slab's atoms are marked (s) and the layer's (l), and z is from the slab's highest atom under the layer alone. Atoms count as bonded within 1.22 times the sum of their covalent radii plus 0.1 Å, and hollows of different stacking aren't told apart. Wavenumbers are with the slab held still, so by the reduced mass the stretch of a bond to one of its atoms is too low, by up to about half where that atom is much the lighter. The layer is held still too, so the stretch of a heavy atom's bond to one of its light atoms can be several times too low. The layer serves as the surface. Its atoms stay near their places in the lowest arrangement found in which all touch the slab, and none of the slab's moves by over about 1.8 Å. Each energy is taken against that layer alone. Whatever the equation names is added to the whole layer. Whether such a layer would form, or last at a process's temperature, isn't tested here. Each reactant and product is at its lowest found, in a cell of its own with the whole layer.", "the_layer_alone_in_rev-vdW-DF2": {"copies_by_their_bonds": {"Co to 3 Co and 4 Si": 6}}, "search": "The learned potential PET-MAD began 18 scans and 40 guesses with the bonds half made, and refined the lowest. DFT tried 3 of its lowest paths, and a lower one may exist. Moves between sites are taken to be faster than the step.", "known_errors": ["Against 15 barriers of small molecules on Ru, Rh, Ir and NiAl, derived from measurements (three are those of functionals that match molecular beams, one of them RPBE), the mean absolute error was 0.41 eV (46% of the mean size) in rev-vdW-DF2, 0.50 (55%) in r²SCAN+rVV10, 0.35 (39%) in optB88-vdW and 0.16 (18%) in RPBE. On average rev-vdW-DF2 put the 7 from the gas 0.56 eV (77%) too low, the 5 splittings on the surface 0.29 eV (31%) too low and the 3 recombinations 0.28 eV (22%) too high. In rev-vdW-DF2, 29 differences between them of over 0.2 eV (0.87 on average) were 58% off, and 86% had the right sign. So rev-vdW-DF2 missed our pass mark (0.2 eV and 25%, with differences under 50% off and 85% right in sign). RPBE met it. Trends between faces are barely tested. No measured case had a halogen, a precursor or a large ligand, or was on Mo or a silicide.", "That check is of clean faces. Among spectators only two values were checked, water's binding among O on Ru and CO's barrier to burning among O on Rh (with 0.44 of a layer, against the measured 0.5), and the mean absolute error was 0.18 eV (20% of the mean size) in rev-vdW-DF2, 0.33 (37%) in r²SCAN+rVV10, 0.18 (21%) in optB88-vdW and 0.27 (30%) in RPBE. These are too few for a pass.", "A lower arrangement may exist. A fragment that is no step's reactant has seldom had such a start.", "Of 161 random states and tops on covered faces, a search twice as long from another seed found one lower by over 0.1 eV for 29 (18%), by 1.12 eV at most, and only a higher one for 25. It found one for 1 of the 2 that had none.", "In 14 random cases with no spin in the narrower cells, VASP's r²SCAN+rVV10 gave the saddles' heights over their two ends within 0.008 eV of this program's on average (1.0% of their mean size), and 0.04 eV at worst."], "outcome": "In DFT a rough band between a minimum of the reactants and one of the products showed no saddle above both, so the top is the highest minimum on it.", "top_above_the_reactants_eV": {"covered": {"rev-vdW-DF2": 0.05, "r²SCAN+rVV10": -0.15, "optB88-vdW": 0.13, "RPBE": 0.08, "range": "0.28 eV, 273% of their mean size (0.28 eV without RPBE)"}}, "top_above_the_free_molecule_eV": {"covered": {"rev-vdW-DF2": -1.66, "r²SCAN+rVV10": -1.74, "optB88-vdW": -1.55, "RPBE": -1.05, "range": "0.69 eV, 46% of their mean size (0.19 eV without RPBE)", "signs": "agree"}}, "top_above_the_products_eV": {"covered": {"rev-vdW-DF2": 1.02, "r²SCAN+rVV10": 1.23, "optB88-vdW": 0.79, "RPBE": 0.88, "range": "0.44 eV, 45% of their mean size (0.44 eV without RPBE)"}}, "reaction_energy_eV": {"covered": {"rev-vdW-DF2": -0.97, "r²SCAN+rVV10": -1.39, "optB88-vdW": -0.66, "RPBE": -0.8, "range": "0.73 eV, 76% of their mean size (0.73 eV without RPBE)", "signs": "agree"}, "clean": {"rev-vdW-DF2": -1.02, "r²SCAN+rVV10": -1.31, "optB88-vdW": -0.86, "RPBE": -0.82}}, "rates": {"about": "By transition-state theory, at kT/h over the highest in free energy of the top and the two sides, with no tunnelling, diffusion or count of equivalent paths. Where two fragments meet, a constant is per site, and is to be multiplied by both coverages. The adsorbate's atoms vibrate harmonically on a rigid slab, with imaginary modes and those under 50 cm⁻¹ raised to that, which understates the entropy of what is loosely bound. They leave out the layer's own vibrations and the entropy of its arrangements.", "°C": [200, 300, 400], "forward": {"rev-vdW-DF2_zero_point_change_to_the_top_eV": -0.01, "rev-vdW-DF2_prefactor_over_the_top_at_300_°C_per_s": "1.5e+13", "log10_rate_constant_per_s": {"rev-vdW-DF2": [12.6, 12.8, 13.0], "r²SCAN+rVV10": [13.0, 13.1, 13.1], "optB88-vdW": [11.8, 12.2, 12.4], "RPBE": [12.3, 12.5, 12.7], "range": [1.2, 0.9, 0.7], "range_without_RPBE": [1.2, 0.9, 0.7]}}, "backward": {"rev-vdW-DF2_zero_point_change_to_the_top_eV": 0.0, "rev-vdW-DF2_prefactor_over_the_top_at_300_°C_per_s": "1.7e+14", "log10_rate_constant_per_s": {"rev-vdW-DF2": [3.1, 5.2, 6.7], "r²SCAN+rVV10": [-0.9, 1.8, 3.8], "optB88-vdW": [5.6, 7.3, 8.5], "RPBE": [4.6, 6.5, 7.8], "range": [6.5, 5.5, 4.7], "range_without_RPBE": [6.5, 5.5, 4.7]}}, "from_the_gas": {"about": "Of an ideal gas that is trapped at every collision, and then either leaves or takes this step, on 15 sites a nm².", "collisions_per_site_and_s_at_10_Pa": [14000.0, 13000.0, 12000.0], "log10_chance_per_collision": {"rev-vdW-DF2": [0.0, 0.0, 0.0], "r²SCAN+rVV10": [0.0, 0.0, 0.0], "optB88-vdW": [0.0, 0.0, 0.0], "RPBE": [0.0, 0.0, 0.0], "range": [0.0, 0.0, 0.0], "range_without_RPBE": [0.0, 0.0, 0.0]}}}, "in_rev-vdW-DF2": {"apart": {"SiH4*": "Si to 2 Co and 1 Si; H to 1 Co (×2)", "H*": "H to 1 Co and 1 Si", "SiH3*": "Si to 4 Co and 3 Si; H to 1 Co (×3)"}, "along_the_path": {"before": {"eV_against_the_top_on_the_structures_mesh": 0.0, "parting_Si1–H4_Å": 2.05, "bonded": "Si to 2 Co and 1 Si; H to 1 Co (×2)"}, "top": {"eV_against_the_top_on_the_structures_mesh": 0.0, "parting_Si1–H4_Å": 2.05, "bonded": "Si to 2 Co and 1 Si; H to 1 Co (×2)"}, "after": {"eV_against_the_top_on_the_structures_mesh": -0.04, "parting_Si1–H4_Å": 2.67, "bonded": "Si to 2 Co and 1 Si; H to 1 Co; H to 1 Co and 1 Si"}}, "at_the_top": {"bonds_to_the_slab_Å": {"Si1–Co(l)": [2.31, 2.45], "Si1–Si(s)": [2.64], "H3–Co(l)": [1.55], "H4–Co(l)": [1.51]}, "own_bonds_Å": {"Si1–H2": 1.5, "Si1–H3": 1.77, "Si1–H5": 1.5}, "bader_charge_e": -0.03, "bader_charges_e": {"Si1": 1.9, "H2": -0.64, "H3": -0.43, "H4": -0.22, "H5": -0.64}, "work_function_eV": {"the_layer_alone": 4.79, "with_it": 4.98}, "wavenumbers_cm-1": "95 124 226 237 287 407 489 690 749 902 906 1718 1870 2102 2113", "structure_Å": "Si1 0.00 0.00 1.97; H2 -0.81 -0.45 3.15; H3 0.85 -1.55 1.93; H4 -1.29 1.59 1.89; H5 1.21 0.71 2.50; Si(s) -1.36 -0.83 -0.13; Co(l) -1.09 1.31 0.42; Co(l) 0.57 -1.80 0.42"}}, "notes": ["SiH4* is bound differently on the clean face (no bond to the slab), so the two faces' values are of unlike states.", "On the clean face, the Si–H distance is already 2.01 Å in the minimum before the saddle, which is past what counts as a bond. ", "Where a top lies below the reactants or the products, the barrier is only the rise to the higher of those."], "doubts": ["Some of these results are doubtful; see the notes after them."], "notes_on_the_results": {"doubts": ["SiH4* has a moment in r²SCAN+rVV10 that differs from rev-vdW-DF2's by over 2 μB, so that energy may include the slab's own magnetism.", "In rev-vdW-DF2 3 of 4 starts of SiH4* didn't stay as they were. The lowest of those became SiH3* + H*, 0.65 eV below the given state, which may be short-lived.", "On PET-MAD 24 of 32 starts of SiH4* broke up, so it may split as it lands. Its state is only the lowest that stayed whole.", "H* has a moment in r²SCAN+rVV10 that differs from rev-vdW-DF2's by over 2 μB, so that energy may include the slab's own magnetism.", "SiH3* has a moment in r²SCAN+rVV10 that differs from rev-vdW-DF2's by over 2 μB, so that energy may include the slab's own magnetism.", "The top has a moment in r²SCAN+rVV10 that differs from rev-vdW-DF2's by over 2 μB, so that energy may include the slab's own magnetism.", "The layer alone has a moment in r²SCAN+rVV10 that differs from rev-vdW-DF2's by over 2 μB, so that energy may include the slab's own magnetism."]}, "run_times": ["a search for a fragment's layers with the learned potential PET-MAD (134 atoms): 1,951 s on 16 vCPUs (AMD EPYC).", "anneals by molecular dynamics, and relaxations with a learned potential, and not DFT (114 atoms): 98 s on one shared H100.", "relaxations with a learned potential, and not DFT (114 atoms): 1 s on one shared H100.", "rev-vdW-DF2 relaxation of a slab in our DFT code, 5 runs (114 atoms): 61 to 277 s each on 16 vCPUs (AMD EPYC).", "rev-vdW-DF2 single point on a slab in our DFT code, with a search for lower electronic states, 3 runs (114 to 119 atoms): 68 to 1,545 s each on 16 vCPUs (AMD EPYC, Intel Xeon).", "a search for a fragment's poses with the learned potential PET-MAD (119 atoms): 612 s on 16 vCPUs (Intel Xeon).", "a search for a step's saddles with the learned potential PET-MAD (119 atoms): 1,624 s on 16 vCPUs (Intel Xeon).", "rev-vdW-DF2 search for a saddle and its ends in our DFT code, with the learned potential PET-MAD choosing the steps (119 atoms): 2,028 s on 16 vCPUs (AMD EPYC).", "r²SCAN+rVV10 single point on a slab in our DFT code, with a search for lower electronic states, 2 runs (114 to 119 atoms): 158 to 173 s each on 16 vCPUs (AMD EPYC).", "optB88-vdW single point on a slab in our DFT code, with a search for lower electronic states, 2 runs (114 to 119 atoms): 67 to 175 s each on 16 vCPUs (AMD EPYC, Intel Xeon).", "RPBE single point on a slab in our DFT code, with a search for lower electronic states, 2 runs (114 to 119 atoms): 55 to 104 s each on 16 vCPUs (AMD EPYC, Intel Xeon).", "r²SCAN+rVV10 single point on a slab in our DFT code, with a search for lower electronic states, 2 runs (114 to 119 atoms): 503 to 614 s each on 32 vCPUs (AMD EPYC, Intel Xeon).", "rev-vdW-DF2 force constants of an adsorbate by finite differences in our DFT code (119 atoms): 333 s on 16 vCPUs (AMD EPYC)."]}